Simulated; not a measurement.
{"material": "amorphous Si₀.₈Nb₀.₂O₂.₁ on SiGe₃", "family": "amorphous insulators on silicon, germanium and other cubic channels", "design": {"channel": "SiGe3", "host": "Si", "guest": "Nb", "share": 0.2, "nitrogen": 0}, "what": "one cell of amorphous Si₀.₈Nb₀.₂O₂.₁", "formula": "Nb8O84Si32", "method": "Quenched from the melt with the learned potential PET-MAD, which also gave the vibrations, and relaxed with its cell in r²SCAN (our DFT code). The gap with vibrations is from one snapshot, so its difference from the gap at rest is noisy. A gap is at Γ. It passes over one filled level for every 20 anions, and up to as many empty ones that are spread over fewer than ten atoms. The optical permittivity is from r²SCAN in VASP.", "check_against_measurements": {"summary": "This method failed its check, against internal photoemission from one group on 12 channels and photoemission from seven groups on silicon. Between channels, a change in the insulator's conduction edge over the channel's valence edge was 0.68 eV off (root mean square), where 0.5 was allowed and predicting no change gives 0.70. A change of insulator was 0.69 eV off for electrons, against 0.64, and 0.87 for holes, against 0.92. Without silica, both were about twice as far off as predicting no change. Against internal photoemission, the conduction edges of insulators other than silica lay 0.5 eV too low on silicon, on average, and 0.5 eV too high on germanium. Barriers for holes were 0.7 eV too high on average, and Al₂O₃'s and HfO₂'s on silicon 0.9 to 2.3 eV too high. Nine of the alloy channels weren't compared, SiGe among them. The channel's gap, which the barrier for electrons subtracts, is unchecked, as are the density, the permittivity and the bonds.", "properties": {}}, "caveats": ["By our own rule, a cell is partly crystallised if its cations' strongest Bragg peak is over half a perfect crystal's. Glassy ones have 0.15 to 0.4 of it, and some lie between.", "The hybrid's gaps of these glasses can miss those of real films by about 2 eV either way. Silica's is 9.9 eV against a measured 8.9 (Afanas'ev and Stesmans, 2000)."], "quench_ps": 13.8, "partly_crystallised": false, "density_g_cm3": 2.723, "optical_permittivity_zz": 2.462, "gap_ev": {"r2scan": 4.605, "hse06": 5.778, "dielectric_dependent_pbe0": 8.119, "dielectric_dependent_pbe0_with_vibrations": 7.855}, "cations": {"Nb": {"anions_around": 5.375, "median_bond_angstrom": 1.934}, "Si": {"anions_around": 4.0, "median_bond_angstrom": 1.624}}, "largest_force_left_ev_angstrom": 0.06, "structure_from_learned_potential": {"lattice_angstrom": [[12.189, 0.0, 0.0], [0.0, 12.189, 0.0], [0.0, 0.0, 12.189]], "sites_fractional": [["Nb", 0.3843, 0.7054, 0.6846], ["Si", 0.4147, 0.4994, 0.3236], ["O", 0.6837, 0.7831, 0.1523], ["Si", 0.8297, 0.2367, 0.8369], ["O", 0.7518, 0.5786, 0.188], ["O", 0.6211, 0.4702, 0.9081], ["O", 0.1121, 0.5346, 0.5868], ["Si", 0.6537, 0.92, 0.4373], ["Si", 0.6439, 0.0547, 0.0463], ["O", 0.4804, 0.8007, 0.216], ["Si", 0.0618, 0.4848, 0.2537], ["O", 0.3476, 0.3671, 0.1018], ["Nb", 0.0634, 0.9796, 0.0436], ["O", 0.0607, 0.3219, 0.5775], ["O", 0.4173, 0.2422, 0.4165], ["O", 0.2612, 0.2482, 0.2584], ["Si", 0.7398, 0.219, 0.6048], ["O", 0.2145, 0.9886, 0.7506], ["O", 0.3618, 0.8457, 0.3835], ["Si", 0.755, 0.6835, 0.1038], ["O", 0.2704, 0.317, 0.5483], ["O", 0.8855, 0.4757, 0.6344], ["O", 0.5053, 0.9633, 0.745], ["O", 0.0566, 0.8493, 0.726], ["O", 0.5191, 0.7889, 0.011], ["Si", 0.4066, 0.7951, 0.9431], ["O", 0.9049, 0.2458, 0.0965], ["O", 0.5475, 0.9569, 0.366], ["Nb", 0.9038, 0.8237, 0.7069], ["O", 0.5519, 0.3243, 0.0397], ["O", 0.0522, 0.8049, 0.417], ["Nb", 0.0053, 0.4495, 0.499], ["Si", 0.8159, 0.4632, 0.1608], ["O", 0.3836, 0.9235, 0.9202], ["O", 0.1209, 0.9513, 0.5515], ["Si", 0.5109, 0.9419, 0.615], ["O", 0.138, 0.4206, 0.1657], ["O", 0.6579, 0.7858, 0.4471], ["Si", 0.4724, 0.341, 0.1442], ["Si", 0.9753, 0.767, 0.1469], ["O", 0.6314, 0.9647, 0.5623], ["O", 0.8089, 0.4584, 0.027], ["O", 0.9636, 0.0244, 0.4128], ["Si", 0.2163, 0.7759, 0.095], ["O", 0.6229, 0.1769, 0.6544], ["Si", 0.168, 0.5237, 0.7058], ["O", 0.7064, 0.6453, 0.9861], ["Si", 0.1759, 0.3031, 0.6416], ["O", 0.9116, 0.8898, 0.5641], ["O", 0.5512, 0.0975, 0.9543], ["O", 0.7596, 0.9752, 0.3836], ["O", 0.0683, 0.4103, 0.3651], ["O", 0.4742, 0.3285, 0.6101], ["Si", 0.8409, 0.0802, 0.3985], ["O", 0.7944, 0.1514, 0.5038], ["Nb", 0.9273, 0.59, 0.7536], ["O", 0.499, 0.4413, 0.2336], ["O", 0.8067, 0.5252, 0.826], ["O", 0.2666, 0.8098, 0.6496], ["Si", 0.5141, 0.2413, 0.6993], ["Nb", 0.0195, 0.2296, 0.9846], ["Si", 0.8027, 0.2233, 0.1778], ["O", 0.946, 0.9365, 0.949], ["Si", 0.7368, 0.5265, 0.9373], ["O", 0.8246, 0.2181, 0.7068], ["Si", 0.1931, 0.1056, 0.8109], ["Si", 0.4191, 0.966, 0.401], ["O", 0.8595, 0.1191, 0.8937], ["O", 0.7102, 0.3464, 0.5789], ["O", 0.9378, 0.3059, 0.8694], ["O", 0.8764, 0.7274, 0.0702], ["O", 0.2943, 0.4602, 0.2879], ["O", 0.3009, 0.1228, 0.8892], ["O", 0.935, 0.7269, 0.2659], ["O", 0.2807, 0.5942, 0.7084], ["O", 0.4182, 0.9953, 0.5326], ["O", 0.9053, 0.721, 0.8312], ["O", 0.4167, 0.6332, 0.3301], ["O", 0.8158, 0.934, 0.7805], ["O", 0.705, 0.5587, 0.5342], ["O", 0.7066, 0.1499, 0.1146], ["Si", 0.6022, 0.3402, 0.917], ["O", 0.4281, 0.4539, 0.4484], ["O", 0.4935, 0.8085, 0.6027], ["Si", 0.2551, 0.3692, 0.1982], ["Si", 0.375, 0.1908, 0.3018], ["O", 0.0903, 0.0985, 0.897], ["O", 0.1749, 0.1914, 0.7126], ["O", 0.0756, 0.564, 0.794], ["O", 0.1994, 0.9065, 0.0655], ["O", 0.1018, 0.6082, 0.2911], ["O", 0.5772, 0.9698, 0.1236], ["O", 0.836, 0.157, 0.2897], ["O", 0.7295, 0.9774, 0.9788], ["O", 0.4265, 0.733, 0.8266], ["O", 0.1973, 0.3981, 0.7327], ["O", 0.3023, 0.735, 0.0011], ["O", 0.992, 0.8998, 0.1561], ["O", 0.5256, 0.3024, 0.8172], ["O", 0.9659, 0.5991, 0.446], ["Si", 0.0159, 0.6865, 0.3633], ["Si", 0.1672, 0.8982, 0.6655], ["O", 0.8593, 0.4119, 0.4469], ["O", 0.9402, 0.482, 0.2021], ["O", 0.271, 0.7526, 0.2129], ["O", 0.4981, 0.6164, 0.6298], ["Si", 0.8345, 0.9887, 0.8988], ["O", 0.7165, 0.7493, 0.6736], ["Si", 0.3946, 0.3374, 0.5058], ["Si", 0.0117, 0.9175, 0.48], ["Si", 0.5666, 0.8374, 0.1254], ["Nb", 0.6316, 0.693, 0.5726], ["O", 0.7618, 0.3492, 0.2073], ["O", 0.4679, 0.2235, 0.2101], ["O", 0.1325, 0.3097, 0.9921], ["O", 0.0928, 0.7242, 0.0945], ["O", 0.9168, 0.6842, 0.6328], ["Nb", 0.4376, 0.0555, 0.8554], ["O", 0.3625, 0.0597, 0.3245], ["O", 0.4246, 0.1483, 0.7253], ["O", 0.063, 0.1111, 0.1045], ["Si", 0.7829, 0.4519, 0.5481], ["Si", 0.3809, 0.7548, 0.2873], ["O", 0.7185, 0.2778, 0.8961]]}, "structure_after_r2scan": {"lattice_angstrom": [[12.292, 0.198, 0.143], [0.198, 12.181, -0.006], [0.143, -0.006, 12.164]], "sites_fractional": [["Nb", 0.3727, 0.707, 0.6849], ["Si", 0.4134, 0.5008, 0.3169], ["O", 0.6745, 0.7785, 0.16], ["Si", 0.8295, 0.2312, 0.8278], ["O", 0.7566, 0.5772, 0.1962], ["O", 0.6315, 0.4741, 0.9062], ["O", 0.0716, 0.5518, 0.6325], ["Si", 0.6588, 0.9079, 0.4424], ["Si", 0.6422, 0.0539, 0.0449], ["O", 0.4655, 0.8076, 0.2053], ["Si", 0.059, 0.4783, 0.2583], ["O", 0.3465, 0.3601, 0.102], ["Nb", 0.0618, 0.9828, 0.0407], ["O", 0.0701, 0.3393, 0.5836], ["O", 0.4331, 0.2377, 0.4156], ["O", 0.2725, 0.2491, 0.2697], ["Si", 0.7415, 0.2123, 0.5996], ["O", 0.2193, 0.9975, 0.7384], ["O", 0.3629, 0.8458, 0.3859], ["Si", 0.7553, 0.6825, 0.1124], ["O", 0.2782, 0.3175, 0.5426], ["O", 0.8708, 0.4808, 0.6319], ["O", 0.5015, 0.9633, 0.7458], ["O", 0.0734, 0.8503, 0.7196], ["O", 0.5228, 0.7883, 0.0055], ["Si", 0.4081, 0.7965, 0.9438], ["O", 0.8951, 0.2389, 0.0893], ["O", 0.5537, 0.9405, 0.3687], ["Nb", 0.9217, 0.8269, 0.7093], ["O", 0.5516, 0.3272, 0.0319], ["O", 0.0641, 0.8063, 0.4119], ["Nb", 0.9985, 0.4618, 0.5102], ["Si", 0.8161, 0.4575, 0.1673], ["O", 0.3836, 0.9262, 0.9244], ["O", 0.1263, 0.9598, 0.5411], ["Si", 0.51, 0.9369, 0.6163], ["O", 0.1372, 0.406, 0.1753], ["O", 0.6677, 0.7761, 0.4598], ["Si", 0.4727, 0.3387, 0.1386], ["Si", 0.972, 0.775, 0.1484], ["O", 0.6307, 0.9585, 0.5653], ["O", 0.8091, 0.4528, 0.0335], ["O", 0.9643, 0.0194, 0.4023], ["Si", 0.2146, 0.7798, 0.0996], ["O", 0.6265, 0.1761, 0.6552], ["Si", 0.1583, 0.5301, 0.7323], ["O", 0.7109, 0.644, 0.995], ["Si", 0.1862, 0.3132, 0.64], ["O", 0.9261, 0.8945, 0.5665], ["O", 0.5515, 0.0972, 0.9528], ["O", 0.7628, 0.9631, 0.3853], ["O", 0.0705, 0.4196, 0.3778], ["O", 0.4788, 0.3298, 0.6057], ["Si", 0.8389, 0.0695, 0.3918], ["O", 0.7938, 0.1415, 0.4982], ["Nb", 0.9351, 0.5895, 0.7555], ["O", 0.4968, 0.4406, 0.2248], ["O", 0.822, 0.5297, 0.8367], ["O", 0.2728, 0.8185, 0.6316], ["Si", 0.5184, 0.2461, 0.6989], ["Nb", 0.0139, 0.2329, 0.9779], ["Si", 0.7958, 0.2181, 0.1747], ["O", 0.9517, 0.9353, 0.9419], ["Si", 0.7434, 0.526, 0.9435], ["O", 0.828, 0.2125, 0.6974], ["Si", 0.195, 0.111, 0.8061], ["Si", 0.4259, 0.9611, 0.4022], ["O", 0.8584, 0.1138, 0.8839], ["O", 0.7142, 0.3388, 0.5685], ["O", 0.9331, 0.3016, 0.8594], ["O", 0.8735, 0.7306, 0.0785], ["O", 0.2937, 0.4663, 0.2832], ["O", 0.2974, 0.1235, 0.8879], ["O", 0.9362, 0.7377, 0.271], ["O", 0.256, 0.6157, 0.7249], ["O", 0.4211, 0.9942, 0.5331], ["O", 0.9339, 0.7223, 0.8324], ["O", 0.4158, 0.6346, 0.3227], ["O", 0.8163, 0.9245, 0.7812], ["O", 0.6878, 0.5448, 0.5207], ["O", 0.6993, 0.1505, 0.1128], ["Si", 0.6059, 0.3458, 0.9105], ["O", 0.4283, 0.4516, 0.4397], ["O", 0.4902, 0.805, 0.607], ["Si", 0.2583, 0.3663, 0.2042], ["Si", 0.388, 0.1882, 0.3027], ["O", 0.0894, 0.1024, 0.8897], ["O", 0.1803, 0.2032, 0.7127], ["O", 0.0684, 0.5471, 0.8309], ["O", 0.1962, 0.9106, 0.0695], ["O", 0.0959, 0.6047, 0.2814], ["O", 0.5759, 0.969, 0.1212], ["O", 0.8289, 0.1453, 0.2824], ["O", 0.7341, 0.9765, 0.9809], ["O", 0.4212, 0.7345, 0.8255], ["O", 0.2134, 0.4094, 0.7264], ["O", 0.307, 0.7387, 0.0093], ["O", 0.9828, 0.9084, 0.152], ["O", 0.5304, 0.3179, 0.81], ["O", 0.9782, 0.6106, 0.4534], ["Si", 0.0217, 0.691, 0.36], ["Si", 0.1742, 0.9075, 0.6541], ["O", 0.8646, 0.4197, 0.4436], ["O", 0.9393, 0.4692, 0.2083], ["O", 0.2615, 0.757, 0.2208], ["O", 0.468, 0.6088, 0.6141], ["Si", 0.8371, 0.9846, 0.897], ["O", 0.6761, 0.7021, 0.6933], ["Si", 0.4025, 0.3361, 0.501], ["Si", 0.0198, 0.9198, 0.4745], ["Si", 0.5622, 0.8371, 0.1222], ["Nb", 0.6132, 0.6766, 0.573], ["O", 0.7592, 0.3452, 0.2122], ["O", 0.4752, 0.2213, 0.205], ["O", 0.1161, 0.3218, 0.9849], ["O", 0.0915, 0.7325, 0.0957], ["O", 0.8958, 0.6944, 0.6396], ["Nb", 0.4376, 0.057, 0.8576], ["O", 0.3763, 0.0576, 0.3234], ["O", 0.4306, 0.1573, 0.7329], ["O", 0.0639, 0.1158, 0.0977], ["Si", 0.777, 0.4492, 0.5425], ["Si", 0.3755, 0.7578, 0.2855], ["O", 0.7182, 0.2751, 0.888]]}, "run_times": ["r²SCAN and HSE06 on the channel's crystal in our DFT code (8 atoms): 227 s on 16 vCPUs (AMD EPYC).", "melt, quench and vibrations of the glass with PET-MAD, 6 runs (124 atoms): 2,899 to 3,081 s each on 4 vCPUs (AMD EPYC).", "r²SCAN relaxation of the glass in our DFT code, 6 runs (124 atoms): 140 to 520 s each on 16 vCPUs (AMD EPYC, Intel Xeon).", "levels of the glass in our DFT code, once with HSE06 and twice with dielectric-dependent PBE0, 6 runs (124 atoms): 265 to 949 s each on 16 vCPUs (AMD EPYC, Intel Xeon).", "melt and quench of the insulator on the channel with PET-MAD, 10 runs (228 atoms): 927 to 2,066 s each on 16 vCPUs (AMD EPYC).", "r²SCAN relaxation of the stack in our DFT code, 10 runs (228 atoms): 238 to 492 s each on 16 vCPUs (Intel Xeon)."]}